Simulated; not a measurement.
{"formula": "MnSn2", "space_group": "I4/mcm", "property": "relaxed structure and ground state", "method": {"name": "PBE0", "program": "dft", "in_general": "The crystal is relaxed with density functional theory in a plane-wave PAW code, using PBE0, a hybrid functional with a quarter of exact exchange, with spin. DFT starts from a learned potential's guess (PET-MAD or PET-OMat) where that lies near the starting structure, and from the starting structure too where the guess goes far. A few collinear magnetic orders are tried wherever a moment survives, and the relaxation keeps the starting symmetry unless such an order lowers it. All this is at 0 K, for perfectly ordered crystals, without zero-point energy, spin–orbit coupling, a Hubbard U or long-range dispersion forces. Here r²SCAN relaxes each crystal first and searches its magnetic orders. PBE0 then relaxes it again on a coarser k-mesh, and its energy is corrected to the usual mesh by the change that r²SCAN shows between the two. In HSE06, where we tested it, that leaves an error of about 2 meV per atom in an insulator, and up to 20 in a metal. Where both functionals give a crystal no moments and a gap of over 0.15 eV, and r²SCAN shows that the coarser mesh displaces its structure, that is corrected in the same way."}, "notes": ["PBE0 began from r²SCAN's result, and ran on a coarser k-mesh. Its energy is corrected to the usual mesh by the change that r²SCAN shows between the two, which in a metal leaves it uncertain by 5 to 20 meV per atom."], "caution": "Some of these results are doubtful; see the notes after them.", "structure": {"cell": {"a": 6.947, "c": 5.533}, "sites": [["Mn", "4a", 0, 0, 0.25], ["Sn", "8h", 0.1578, 0.6578, 0]], "relaxed_in": "PBE0", "starting_structure": "a measured one from the Crystallography Open Database", "before_relaxation": {"space_group": "I4/mcm", "cell": {"a": 6.644, "c": 5.421}, "sites": [["Mn", "4a", 0, 0, 0.25], ["Sn", "8h", 0.1614, 0.6614, 0]]}}, "values": {"volume_Å3_per_atom": 22.26, "density_g_per_cm3": 7.27, "formation_energy_eV_per_atom": 0.038, "band_gap_eV": 0.0, "magnetic_order": "ferromagnetic", "net_spin_moment_μB_per_formula_unit": 3.75, "largest_atomic_spin_moment_μB": 4.12}, "measured": ["Measured at 157 K: a = 6.644 Å and c = 5.421 Å (Dong and DiSalvo, Acta Crystallographica E, 2005; COD 2207460). The relaxed volume is 11.6% larger. In the measured cell, the relaxed fractional coordinates put every atom within 0.04 Å of its measured place."], "notes_on_the_results": {"notes": ["Relaxed MnSn₂: space group I4/mcm, 6 atoms in the primitive cell, 22.26 Å³ per atom, 7.27 g/cm³", "Neighbours: Mn has 2 Mn at 2.77 Å and 8 Sn at 2.96 Å. Sn has 4 Mn at 2.96 Å and 7 Sn (1 at 3.10, 2 at 3.31 and 4 at 3.53 Å).", "Formation energy: 0.038 eV per atom, from antiferromagnetic δ-Mn (space group Im-3m, not its usual form) and grey Sn (space group Fd-3m).", "Magnetism: undecided, since PBE0 can't rank its best parallel and opposed orders. The results here are for the one that is ferromagnetic, with a net moment of 3.75 μB per formula unit (μ₀M = 0.655 T). The moments within atomic spheres, whose radii are about 0.4 of each atom's shortest bond and so grow with it, are Mn 4.12, Sn −0.12 μB. r²SCAN searched the magnetic orders from nine collinear starts, and its best with opposed spins was then relaxed in PBE0 too. In PBE0 that lies 21 meV per Mn above parallel spins, give or take 60 on these k-meshes, which is too little to rank them. The order that can't be ranked against this one has a net moment. In r²SCAN itself, the best order with opposed spins lies 78 meV per Mn below parallel spins.", "The d or f electrons can settle in several states. Started with a U on them, they end 5 meV per atom lower than from the usual start, before PBE0 moves any atom, and that state is given. The U itself isn't in the result. In a metal so small a difference may come from the coarse k-mesh, so the other state may be the lower. In a magnetic alloy or element, PBE0 has several states of the d orbitals, and one of lower symmetry may lie below this one. In our tests in HSE06 one did in four of eight such metals, by 0.04 to 0.21 eV per atom. Opposed spins can themselves lower the symmetry and reach such a state, so the difference between the two orders may be off by as much.", "r²SCAN had relaxed the crystal to 21.07 Å³ per atom.", "Band gap (PBE0): none, so it is a metal."], "on_the_method": {"caveats": ["The U itself isn't in the result. In a metal so small a difference may come from the coarse k-mesh, so the other state may be the lower. In a magnetic alloy or element, PBE0 has several states of the d orbitals, and one of lower symmetry may lie below this one. In our tests in HSE06 one did in four of eight such metals, by 0.04 to 0.21 eV per atom. Opposed spins can themselves lower the symmetry and reach such a state, so the difference between the two orders may be off by as much."]}}, "run_times": {"this_calculation": ["r²SCAN single point, 11 runs (spin-polarised): from 8 s (6 atoms, 4×4×4 k-mesh) to 25 s (6 atoms, 9×9×9 k-mesh) on 4 vCPUs, summing to 3.1 min.", "r²SCAN single point, 8 runs (spin-polarised): from 6 s (12 atoms, 128 k-points, light settings) to 47 s (24 atoms, 192 k-points) on 16 vCPUs, summing to 2.5 min.", "r²SCAN relaxation, 9 runs (spin-polarised): from 7 s (6 atoms, 7×7×7 k-mesh, 7 steps) to 58 s (24 atoms, 192 k-points, 4 steps) on 16 vCPUs, summing to 3.9 min.", "PBE0 single point, 2 runs (24 atoms, 16 k-points, spin-polarised): 9.2 to 14 min each on 32 vCPUs (AMD EPYC).", "PBE0 single point, 2 runs (6 atoms, 4×4×4 k-mesh, spin-polarised): 25 s to 2.2 min each on 16 vCPUs.", "PBE0 relaxation (6 atoms, 4×4×4 k-mesh, spin-polarised, 7 steps): 4.0 min on 16 vCPUs (Intel Xeon).", "PBE0 relaxation (24 atoms, 16 k-points, spin-polarised, 4 steps): 12 min on 32 vCPUs (AMD EPYC).", "Together these used 22 vCPU-hours."]}}